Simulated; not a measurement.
{"formula": "Cr2Rh6Ir", "space_group": "C2/m", "property": "magnetic ground state among collinear orders", "method": {"name": "r²SCAN", "program": "dft", "known_error": "On metals of V to Ni other than oxides and halides in our tests, it told rightly whether a magnet has a net moment or is an antiferromagnet in 82 of 96, made strong magnets' net moments 14% too large on average, and gave moments to 13 of 22 that have no magnetic order. Its competing phases and elements may have used any of our builds. Put on one zero, their energies agreed within 0.13 meV per atom in nine of ten, but about one magnetic run in fifty ended in another state."}, "notes": ["The moments are spins alone, and a site's is that within a sphere whose radius is about 0.4 of its atom's shortest bond.", "A label such as Rh1 counts that element's sites, in the structure's order.", "The values with spin–orbit coupling rest on a further run, with no atom moved and the spins started along c. All the others leave it out.", "The polarisation is averaged over about 0.1 eV.", "Moments that are too large can reverse the polarisation's sign, as they do in iron.", "r²SCAN puts the magnetic metals Cr, Fe and Co too low in energy beside many of their compounds, so one that has been made can seem unstable, most of all where that element is among its competing phases.", "In our tests r²SCAN made most magnetic metals' net moments too large, a few by over half. A weak moment can be several times too large, and even a large one may not be real."], "caution": "Some of these results are doubtful; see the notes after them.", "values": {"magnetic_order": "ferromagnetic", "kind_of_order_is_decided_in_this_method": false, "net_moment_μB_per_formula_unit": 2.91, "magnetisation_T": 0.27, "site_moments_μB": {"Cr": 2.66, "Rh1": -0.37, "Rh2": -0.4, "Rh3": -0.46, "Ir": -0.4}, "spin_polarisation_at_fermi_level_percent": 22, "with_spin_orbit": {"sizes_of_spin_moments_μB": {"Cr": 2.65, "Rh": 0.4, "Ir": 0.38}, "net_spin_moment_μB_per_formula_unit": 2.93}, "without_it_on_the_same_k_points": {"sizes_of_spin_moments_μB": {"Cr": 2.66, "Rh": 0.41, "Ir": 0.4}, "net_spin_moment_μB_per_formula_unit": 2.87}, "list_of_orders": [{"order": "parallel spins", "energy_meV_per_magnetic_atom": 0}, {"order": "spins opposed in all of the Cr–Cr pairs at 2.81 Å, none at 3.71 Å and all at 4.65 Å", "energy_meV_per_magnetic_atom": 12.6}, {"order": "spins opposed in all of the Cr–Cr pairs at 2.81 Å, none at 3.71 Å and none at 4.65 Å", "energy_meV_per_magnetic_atom": 17.3}, {"order": "spins opposed in all of the Cr–Cr pairs at 2.81 Å, all at 3.71 Å and half at 4.65 Å", "energy_meV_per_magnetic_atom": 19.7}]}, "structure": {"cell": {"a": 11.433, "b": 3.771, "c": 6.03, "beta": 108.53}, "sites": [["Cr", "4i", 0.4431, 0, 0.6754], ["Rh", "4i", 0.1092, 0, 0.6642], ["Rh", "4i", 0.2204, 0, 0.3339], ["Rh", "4i", 0.3351, 0, 0.9995], ["Ir", "2a", 0, 0, 0]], "relaxed_in": "r²SCAN", "starting_structure": "a calculated one from the Alexandria database"}, "ground_state": {"method": "r²SCAN", "program": "dft", "energy_above_hull_meV_per_atom": 46}, "notes_on_the_results": {"notes": ["By their coarse meshes of k-points, the list's energies can be several meV off.", "The magnetic order is undecided, since the lowest states are too close to rank with confidence. One of them has opposed spins and no net moment, and the values are for another. The opposed moments on Rh and Ir are too small to count in the order's name, and over 0.5 μB they would make it ferrimagnetic.", "This is the lowest state found from 15 collinear starts. The list's distances and energies, per Cr, are from rougher runs with fewer k-points, on the structure relaxed from parallel spins. With the two compared states relaxed and with the full k-points, the best other state lies 1.7 meV per Cr higher. The list leaves out further states, from +25 up."]}}